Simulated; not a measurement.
{"formula": "CsMgPdCl6", "space_group": "C2", "property": "Bader charges", "method": {"name": "r²SCAN+rVV10, with Bader's analysis of the density", "program": "our DFT code", "known_error": "In our tests on over 100 crystals, our DFT code's and VASP's mean charges of an element differed by 0.01 e in the median, and by about 0.3 e at most, in perchlorates, where our DFT code's match a calculation with all the electrons."}, "notes": ["Sites are numbered by element in the order of the structure's list, and are given only where an element's atoms differ by 0.05 e or more.", "A Bader charge is not an oxidation state: in a salt it's usually smaller, and in an alloy it also counts how the atoms share the space.", "Our own script averages the atoms' charges, and gives any maximum of the density on a bond between two like atoms of a non-metal or metalloid to those atoms.", "The remaining notes are on the crystal's structure and ground state.", "Without a U, the gap in r²SCAN+rVV10 of a compound with moments on an open d shell can be several times too narrow.", "r²SCAN+rVV10 can choose the wrong magnetic order, or give one to a crystal that really has none."], "caution": "The crystal's structure or ground state is in some doubt; see the notes after the results.", "structure": {"cell": {"a": 6.449, "b": 10.669, "c": 7.86, "beta": 92.43}, "sites": [["Cs", "2a", 0, 0, 0], ["Mg", "2b", 0, 0.6646, 0.5], ["Pd", "2b", 0, 0.3224, 0.5], ["Cl", "4c", 0.1412, 0.4817, 0.6716], ["Cl", "4c", 0.1761, 0.171, 0.6682], ["Cl", "4c", 0.1875, 0.806, 0.6946]], "relaxed_in": "r²SCAN+rVV10", "starting_structure": "a calculated one from the Alexandria database"}, "values": {"mean_charges_e": {"Cs": 0.9, "Mg": 1.74, "Pd": 0.97, "Cl": -0.6}, "charges_of_unlike_sites_e": {"Cl1": -0.55, "Cl2": -0.57, "Cl3": -0.68}, "mean_basin_volumes_Å3": {"Cs": 38.5, "Mg": 5.4, "Pd": 14.0, "Cl": 30.7}}, "ground_state": {"method": "r²SCAN+rVV10", "program": "our DFT code", "energy_above_hull_meV_per_atom": 77, "magnetic_order": "ferromagnetic", "kind_of_order_is_decided_in_this_method": false}, "notes_on_the_results": {"notes": ["The basins leave out 10% of the cell, where the density is under 0.001 electrons per bohr³.", "The remaining notes are on the crystal's structure and ground state.", "The magnetic order is undecided, since the lowest states are too close to rank with confidence."]}, "run_times": {"this_property": ["Our DFT code, r²SCAN+rVV10 single point with Bader charges (9 atoms, 144 k-points, spin-polarised): 45 s on 16 vCPUs (Intel Xeon)."]}}